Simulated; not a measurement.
{"material": "amorphous Sb₂₄Ge₁₀Se₆₆", "family": "selector and phase-change alloys", "design": {"base": "Se", "second": "Sb", "second_percent": 24, "third": "Ge", "third_percent": 10, "fourth": null, "fourth_percent": 0}, "nominal_atomic_percent": {"Ge": 10.0, "Sb": 24.0, "Se": 66.0}, "method": "One cell of this glass, which learned potentials quenched from the melt and DFT then relaxed. One cell's values scatter about the glass's. The melts were cooled under a load, which was chosen to bring six trial glasses near their measured densities. So fast a quench leaves more disorder than a real glass has, and the composition may really crystallise or unmix. VASP then calculated the cells in r²SCAN+rVV10 at one k-point, without spin. A cell counts as relaxed if no force is over 0.15 eV/Å. A learned potential proposes how the ions follow a strain or a field, and directions in which it slides are pinned. That can leave one cell's modulus a fifth too high. The moduli are Voigt's averages, an upper bound. Neighbours are counted within 0.4 Å of the sum of their covalent radii but not across four-membered rings, and their means are over the atoms. The mean bond length averages each kind of bond's median. The formation energy is from the elements' crystals and molecules, whose runs had their own cutoff and k-meshes, with no correction. The electrons' responses are plain r²SCAN's. The spectrum is of independent electrons on a finer mesh, with the empty bands raised by HSE06's shift. Tauc's line is fitted where α is 100,000 to 400,000 per cm. The index is at 1550 nm, from that spectrum alone. The index leaves out the defects' absorption, below the Tauc gap or under 0.25 eV in r²SCAN. A nearly gapless cell's index can be a fifth from the others'.", "check_against_measurements": {"summary": "Against measurements on chalcogenide films and glasses, this method's mean error, and its root-mean-square error in a change, were: density 3% low and 4% (32 cases, and 1 with no value); Young's modulus 14% low and 20% (32 cases); index 7% high and 11% (18 cases); dielectric constant κ 4% high and 24% (8 cases, and 2 with no value); Tauc gap 22% low and 29% (27 cases). Over amorphous materials of all sorts, they were 1% high and 2% for 50 bond lengths, and 1% high and 13% for 53 coordination numbers. Between like materials the Tauc gap did no better than predicting no change. There were too few cases to judge dielectric constant κ. No formation energy or thermal conductivity was compared.", "properties": {"density": {"bar": "met", "least_change_taken_as_resolved": "10%"}, "Young's modulus": {"bar": "missed, with an error in a change of 20%, against a bar of 13% and 44% for predicting no change", "least_change_taken_as_resolved": "22%"}, "refractive index": {"bar": "missed, with an error in a change of 11%, against a bar of 3.5% and 22% for predicting no change", "least_change_taken_as_resolved": "13%"}, "mean bond length": {"bar": "missed, with an error in a change of 2.7% among films, against a bar of 2% and 22% for predicting no change", "least_change_taken_as_resolved": "4%"}, "mean coordination number": {"bar": "missed, with an error in a change of 13% (15% among films), against a bar of 10% and 69% for predicting no change", "least_change_taken_as_resolved": "17%"}}, "failed": {"Tauc gap, between like materials": "an error in a change of 29%, against a bar of 9% and 24% for predicting no change"}}, "atoms_in_the_cell": {"Ge": 10, "Sb": 24, "Se": 66}, "density_g_per_cm3": 4.887, "youngs_modulus_gpa": 17.595, "mean_coordination": 2.54, "mean_bond_length_angstrom": 2.536, "formation_energy_ev_per_atom": -0.176, "static_dielectric_constant": 17.036, "refractive_index": 2.941, "tauc_gap_ev": 1.536, "bulk_modulus_gpa": 15.537, "shear_modulus_gpa": 6.709, "electronic_dielectric_constant": 9.388, "hse06_gap_between_levels_at_gamma_ev": 0.546, "failures": [], "structure_from_the_learned_potential": {"cubic_cell_side_angstrom": 14.411, "positions_angstrom": {"Ge": [[3.217, 5.827, 2.858], [3.067, 2.297, 8.502], [7.052, 14.312, 4.878], [2.584, 5.065, 13.289], [14.002, 5.371, 12.288], [9.228, 13.052, 2.05], [7.524, 7.07, 6.315], [8.006, 12.732, 7.392], [14.167, 3.641, 9.032], [0.394, 13.902, 3.299]], "Sb": [[14.204, 0.513, 7.016], [1.115, 12.191, 0.466], [2.278, 12.933, 8.873], [13.937, 6.233, 1.268], [1.833, 9.96, 11.824], [2.844, 5.199, 6.885], [11.124, 12.308, 5.567], [10.427, 0.736, 12.057], [4.109, 9.979, 0.9], [11.155, 6.547, 3.579], [8.808, 1.786, 0.721], [7.622, 3.364, 6.244], [13.15, 12.723, 11.446], [7.068, 7.875, 2.565], [9.423, 5.583, 0.141], [8.615, 8.534, 9.282], [7.259, 1.294, 9.547], [10.559, 11.032, 13.242], [3.504, 10.214, 6.626], [0.434, 8.164, 4.795], [1.91, 2.312, 2.506], [14.054, 10.884, 7.986], [6.597, 8.655, 12.985], [6.352, 4.887, 11.931]], "Se": [[12.798, 10.197, 5.821], [8.076, 8.789, 4.821], [3.247, 6.621, 0.587], [3.584, 12.392, 1.485], [4.189, 7.683, 4.069], [6.321, 7.884, 8.191], [12.683, 6.176, 5.76], [8.275, 3.727, 2.488], [1.066, 9.59, 14.298], [5.388, 14.15, 13.036], [4.239, 0.277, 8.75], [1.268, 2.121, 10.056], [12.197, 4.572, 2.275], [12.932, 0.972, 11.543], [12.786, 8.312, 2.496], [11.15, 7.617, 6.806], [9.304, 7.38, 12.62], [9.51, 3.207, 4.419], [0.634, 3.749, 13.762], [12.52, 12.587, 13.998], [0.703, 5.678, 8.3], [12.599, 4.455, 10.637], [9.751, 1.904, 9.814], [13.475, 9.659, 11.594], [4.721, 10.553, 12.82], [3.294, 0.636, 13.45], [0.166, 0.614, 1.228], [6.22, 12.345, 5.886], [7.725, 10.103, 11.133], [2.081, 12.322, 6.193], [8.585, 12.484, 14.237], [6.301, 5.367, 5.233], [1.598, 6.455, 11.611], [12.706, 2.575, 7.503], [10.538, 12.225, 10.949], [5.74, 1.798, 5.36], [10.037, 11.239, 3.285], [9.185, 6.31, 10.514], [6.832, 5.082, 0.09], [13.082, 0.444, 4.651], [6.493, 10.316, 2.02], [0.119, 11.604, 2.896], [7.043, 13.995, 2.555], [9.05, 0.182, 6.204], [9.596, 11.014, 7.273], [12.627, 9.239, 9.437], [1.792, 12.568, 11.877], [9.474, 5.986, 7.303], [3.876, 2.132, 0.85], [10.661, 0.523, 2.033], [12.576, 13.191, 8.182], [5.146, 7.131, 11.505], [10.531, 2.998, 13.575], [1.626, 8.512, 7.267], [2.582, 9.361, 3.629], [4.14, 3.616, 12.276], [3.882, 10.939, 9.148], [9.401, 8.013, 1.319], [6.849, 1.41, 12.158], [4.481, 4.168, 8.718], [2.497, 0.275, 4.06], [1.114, 5.684, 4.039], [2.211, 2.735, 6.329], [12.545, 6.743, 13.512], [4.308, 3.847, 3.261], [7.367, 13.113, 9.62]]}}, "structure_relaxed_by_dft": {"cubic_cell_side_angstrom": 14.44, "positions_angstrom": {"Ge": [[3.155, 5.752, 2.809], [3.145, 2.517, 8.66], [7.249, 14.255, 4.859], [2.415, 5.261, 13.367], [13.873, 5.609, 12.322], [9.285, 12.792, 2.109], [7.36, 7.03, 6.328], [8.54, 12.862, 7.333], [14.206, 3.758, 9.124], [0.201, 14.421, 3.181]], "Sb": [[14.209, 0.643, 6.931], [1.191, 12.336, 0.766], [2.32, 13.232, 8.706], [13.924, 6.187, 1.334], [1.973, 10.121, 12.049], [2.902, 5.395, 7.074], [11.661, 12.222, 5.46], [10.371, 0.813, 11.779], [4.036, 9.953, 1.231], [10.989, 6.184, 3.684], [8.941, 1.502, 0.671], [7.65, 3.339, 6.025], [13.076, 12.444, 11.659], [7.084, 7.732, 2.624], [9.353, 5.708, 14.291], [8.244, 8.852, 9.223], [7.448, 1.486, 9.335], [10.709, 10.841, 13.717], [3.685, 10.355, 6.862], [0.191, 7.594, 4.921], [2.362, 2.326, 1.823], [14.403, 10.588, 8.059], [6.344, 8.795, 12.987], [6.055, 5.02, 11.878]], "Se": [[13.062, 9.912, 5.937], [8.094, 8.702, 4.842], [3.022, 6.801, 0.644], [3.527, 12.266, 2.117], [3.903, 7.627, 4.151], [6.044, 7.853, 8.138], [12.381, 5.572, 5.858], [8.298, 3.637, 2.2], [1.028, 9.761, 0.043], [5.715, 13.919, 12.421], [4.321, 0.494, 8.852], [1.332, 2.342, 10.21], [12.142, 4.455, 2.124], [12.873, 0.577, 11.097], [12.839, 8.126, 2.952], [11.108, 7.254, 6.914], [9.143, 7.798, 12.656], [9.582, 3.411, 4.172], [0.417, 3.982, 13.85], [12.59, 12.644, 14.161], [0.617, 5.802, 8.285], [12.559, 4.566, 10.679], [9.63, 2.67, 10.028], [13.577, 9.646, 11.633], [4.481, 10.819, 13.184], [3.619, 0.191, 13.137], [0.032, 0.869, 1.026], [6.41, 12.586, 6.32], [7.243, 10.34, 11.063], [2.239, 12.423, 6.172], [8.747, 12.461, 14.231], [6.148, 5.311, 5.21], [1.49, 6.628, 11.638], [12.696, 2.568, 7.749], [10.571, 11.585, 11.201], [5.906, 1.768, 4.966], [10.253, 10.953, 3.067], [9.021, 6.739, 10.529], [6.747, 5.299, 14.386], [13.014, 0.93, 4.632], [6.603, 10.14, 1.867], [14.326, 12.068, 3.06], [7.064, 13.596, 2.62], [9.41, 0.154, 5.895], [9.977, 11.015, 7.114], [12.834, 9.045, 9.494], [1.38, 12.712, 11.832], [9.214, 5.954, 7.52], [4.409, 1.044, 0.767], [10.598, 0.342, 2.267], [12.597, 13.239, 7.82], [4.856, 7.295, 11.462], [10.841, 2.564, 13.678], [1.827, 8.714, 7.681], [2.075, 9.086, 3.729], [3.975, 3.663, 12.721], [4.037, 11.374, 9.267], [9.45, 7.812, 1.433], [6.914, 1.463, 11.918], [4.525, 4.423, 8.943], [2.359, 0.723, 3.885], [1.045, 5.223, 3.824], [2.398, 2.935, 6.446], [12.475, 6.987, 13.631], [4.484, 3.861, 2.91], [8.323, 13.486, 9.595]]}}, "run_times": ["melt and quench on a learned NEP in LAMMPS, and an anneal on PET-MAD-S 1.6, 6 runs (100 atoms): 649 to 1,575 s each on 4 vCPUs (AMD EPYC, Intel Xeon).", "r²SCAN+rVV10 relaxation in VASP, 6 runs (100 atoms): 1,073 to 1,925 s each on 16 vCPUs (AMD EPYC).", "r²SCAN response to a field in VASP, 4 runs (100 atoms): 1,463 to 4,115 s each on 16 vCPUs (AMD EPYC, Intel Xeon).", "r²SCAN+rVV10 force constants in VASP, 4 runs (100 atoms): 569 to 915 s each on 16 vCPUs (AMD EPYC).", "r²SCAN+rVV10 elastic constants in VASP, 6 runs (100 atoms): 575 to 1,424 s each on 16 vCPUs (AMD EPYC, Intel Xeon).", "HSE06 levels in VASP, 4 runs (100 atoms): 166 to 274 s each on 16 vCPUs (AMD EPYC, Intel Xeon).", "r²SCAN optical spectrum in VASP, 4 runs (100 atoms): 391 to 442 s each on 16 vCPUs (Intel Xeon)."]}